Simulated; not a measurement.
{"formula": "Ag2CuBrCl3", "space_group": "R-3m", "property": "relaxed structure and formation energy", "method": {"name": "r²SCAN", "program": "dft", "known_error": "On oxides and halides in our tests, it missed measured formation enthalpies by 0.07 eV per atom and volumes by 1% on average. Its competing phases and elements may have used any of our builds. Put on one zero, their energies agreed within 0.13 meV per atom in nine of ten, but about one magnetic run in fifty ended in another state."}, "notes": ["A learned potential took the relaxation's first steps, and DFT finished it. No distortion of lower symmetry was looked for, except any that an order of spins or orbitals brings, so the crystal may be unstable against one.", "The hull is built from a list of measured and predicted phases of these elements, in the same method. Most of those were relaxed by a learned potential and then loosely by DFT, which in a few left the potential's cell as it was.", "In our tests the cohesive energies of 22 transition metals missed by 0.4 eV per atom on average, and a compound carries its elements' errors in proportion.", "The states at the Fermi level are averaged over about 0.1 eV.", "A label such as Ag1 counts that element's sites, in the structure's order.", "The formation energy is relative to fcc Ag, fcc Cu, solid Br₂ and Cl₂ molecules.", "Our list of phases has no other structure of this formula, so none was compared.", "r²SCAN binds monovalent Cu in halides too weakly against divalent Cu and the metal, by 0.3 to 0.5 eV for each Cu atom in our tests against measurement. So it makes the real CuCl, CuBr and CuI unstable, and halides with less Cu too stable.", "Without a U, r²SCAN can turn an insulating oxide or halide with moments into a metal.", "r²SCAN can give a metal moments that are too large, or that the real one lacks, and can choose the wrong order."], "structure": {"cell": {"a": 7.676, "c": 18.857}, "sites": [["Ag", "3a", 0, 0, 0], ["Ag", "9d", 0.5, 0, 0.5], ["Cu", "6c", 0, 0, 0.3846], ["Br", "6c", 0, 0, 0.255], ["Cl", "18h", 0.1644, 0.8356, 0.5832]], "relaxed_in": "r²SCAN", "before_relaxation": {"source": "a calculated one from the Alexandria database", "space_group": "R-3m", "cell": {"a": 7.755, "c": 19.085}, "sites": [["Ag", "3a", 0, 0, 0], ["Ag", "9d", 0.5, 0, 0.5], ["Cu", "6c", 0, 0, 0.3838], ["Br", "6c", 0, 0, 0.253], ["Cl", "18h", 0.1639, 0.8361, 0.5838]]}}, "values": {"formation_energy_eV_per_atom": -0.589, "energy_above_hull_meV_per_atom": 48, "cohesive_energy_eV_per_atom": 2.71, "band_gap_eV": 0.0, "states_at_fermi_level_per_eV_per_atom": 0.63, "unenhanced_sommerfeld_coefficient_mJ_per_K2_per_mol_of_atoms": 1.48, "density_g_per_cm3": 4.82, "volume_Å3_per_atom": 22.91, "magnetic_order": "ferromagnetic", "kind_of_order_is_decided_in_this_method": true, "net_moment_μB_per_formula_unit": 1.0, "dimensions_of_bonding": 3, "is_polar": false, "nearest_neighbours_Å": {"Cu–Cl": 2.27, "Cu–Br": 2.44, "Ag–Cl": 2.73}, "neighbours": {"Ag1": "6 Cl at 2.74 Å [AgCl₆ octahedron]", "Ag2": "4 Cl at 2.73 Å and 2 Br at 2.77 Å [AgCl₄Br₂ octahedron]", "Cu": "3 Cl at 2.27 Å and 1 Br at 2.44 Å [CuCl₃Br tetrahedron, angles 106 to 113°]", "Br": "1 Cu at 2.44 Å and 3 Ag at 2.77 Å", "Cl": "1 Cu at 2.27 Å and 3 Ag (2 at 2.73 and 1 at 2.74 Å)"}, "shortest_distances_of_other_pairs_Å": {"Ag–Ag": 3.84}, "lowest_mixture_of_other_formulas": [{"formula": "CuCl2", "space_group": "C2/m", "share_of_atoms": 0.429, "formation_energy_eV_per_atom": -0.755, "structure_is_from": "the Materials Project"}, {"formula": "AgBr", "space_group": "Fm-3m", "share_of_atoms": 0.286, "formation_energy_eV_per_atom": -0.456, "structure_is_from": "the Materials Project"}, {"formula": "AgCl", "space_group": "Fm-3m", "share_of_atoms": 0.286, "formation_energy_eV_per_atom": -0.642, "structure_is_from": "the Materials Project"}], "energy_above_that_mixture_meV_per_atom": 48}, "notes_on_the_results": {"notes": ["Through its 6 Cl, Ag1 shares edges with 6 Ag, and corners with 6 Cu. Through its 2 Br and 4 Cl, Ag2 shares edges with 6 Ag, and corners with 6 Cu. Through its 1 Br and 3 Cl, Cu shares corners with 12 Ag."]}, "run_times": {"relaxation_and_ground_state": ["The learned potential PET-MAD, first guess at the structure, which DFT may not use (14 atoms): 15 s on 4 vCPUs (AMD EPYC).", "r²SCAN single point, 10 runs (14 atoms): from 5 s (4×4×4 k-mesh, light settings) to 11 s (4×4×4 k-mesh, spin-polarised, light settings) on 4 vCPUs (AMD EPYC), summing to 78 s.", "r²SCAN single point, 9 runs (spin-polarised): from 9 s (14 atoms, 4×4×4 k-mesh, light settings) to 32 s (14 atoms, 7×7×7 k-mesh) on 16 vCPUs, summing to 2.7 min.", "r²SCAN relaxation (14 atoms, 5×5×5 k-mesh, spin-polarised, 4 steps): 9 s on 16 vCPUs (AMD EPYC).", "r²SCAN single point with band energies, 2 runs (14 atoms, 7×7×7 k-mesh, spin-polarised): 24 s (bands at 3 k-points) and 31 s (bands at 101 k-points) on 16 vCPUs (Intel Xeon).", "Together these used 66 vCPU-minutes."]}}